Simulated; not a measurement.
{"molecule": "CoClBr2", "what": "The cross section and rate for the ionisation of dibromochlorocobalt by electrons, with its polarisability, in the gas", "formula": "Br2ClCo", "about": "Each species is calculated as one molecule in vacuum, in its lowest form found. Molecules are chosen to fill series, and some have never been made.", "series": ["The ions of MClBr2, in the gas", "The ions of CoClX2, in the gas", "The ions of CoCl₃₋ₙBrₙ, in the gas", "The ions of CoClBrₙ, in the gas"], "method": {"structure": "The lowest form found of the neutral, a quintet, from starts that the learned potential OrbMol-v2 proposed. It was relaxed in ωB97X-D3(BJ), in PySCF.", "cross_section": "The binary-encounter-Bethe (BEB) model of Kim and Rudd (Phys. Rev. A 50, 3954), a formula with no fitted constant, on the binding and kinetic energies of Hartree–Fock orbitals from PySCF 2.15.1. Those are in def2-TZVP. The level with the largest share (94%) of the orbital that ωB97X-D3(BJ)'s ion lacks is moved to ωB97M-V's vertical ionisation energy, as is any that lies above that, and the others keep Hartree–Fock's energies, which are often too deep. The rates depend strongly on those levels, so they're rougher than the peak. It's the total over all the ions that a collision gives, but leaves out excitation followed by autoionisation. Orbitals of like energies are listed together. Atoms beyond Ne have that basis uncontracted, and SBKJC core potentials, after Huo and Kim (Chem. Phys. Lett. 319, 576). Ionisation from those cores is left out.", "on_G₀W₀'s_levels": "The same sum, on ωB97X-D3(BJ)'s orbitals in that basis, with their binding energies from PySCF's G₀W₀ (density-fitted, by analytic continuation), and with no level moved. Each estimates a band of the photoelectron spectrum, without spin–orbit coupling, though beyond about 20 eV a real band often breaks up into satellites. Levels that DFT puts deeper than 40 eV only keep DFT's energies, and are marked so. A level's make-up is Löwdin's, in the free atoms' orbitals. Each spin has levels of its own, which only roughly stand for the ion's multiplets.", "dipole_and_polarisability": "ωB97M-V without its VV10 term, in PySCF, with all electrons in x2c-TZVPPall and diffuse functions. The polarisability is the electronic part alone, from the dipole in small static fields."}, "checks_against_measurements": ["On 1 measured peak cross section of a transition metal's compound, BEB on Hartree–Fock's levels is off by 0.30 Å² (2.0%), but that is too few to judge. BEB on G₀W₀'s levels is off by 9.7%.", "The rates, and the cross sections away from the peak, aren't checked.", "On 23 measured first photoelectron bands of transition metals' compounds (mostly closed shells), G₀W₀ is off by a mean of 0.25 eV (2.6%) and at most 0.7 eV, which passes the limit of 5% that was set beforehand. Their deeper levels aren't checked.", "On 16 measured polarisabilities (of hydrides, halides, three metallocenes and OsO4), ωB97M-V is off by a mean of 0.31 Å³ (3.6%), which passes the limit of 6% that was set beforehand, as do its trends. It had no case like this one, so this counts as unchecked."], "vertical_ionisation_energy_eV": {"ωB97M-V": 10.5, "PBE0-D3(BJ)": 10.38, "r²SCAN-D4": 10.34, "B2GP-PLYP-D3(BJ)": 10.71, "CCSD(T)": 10.62}, "Hartree–Fock_orbitals_[binding_eV,kinetic_eV,electrons]": [[11.3, 19.8, 1, "moved to the ionisation energy"], [11.9, 20.9, 3], [12.1, 25.2, 1], [12.3, 19.3, 2], [12.5, 21.7, 1], [12.6, 28.3, 1], [13.4, 21.0, 1], [13.4, 23.5, 2], [13.7, 40.8, 1], [14.0, 22.3, 2], [14.1, 31.6, 1], [15.2, 31.3, 1], [15.8, 24.2, 1], [21.4, 210.9, 1], [25.4, 221.7, 1], [27.0, 159.7, 1], [27.2, 185.4, 1], [27.3, 237.8, 2], [28.3, 15.4, 2], [29.2, 46.3, 1], [29.3, 90.0, 1], [29.8, 16.8, 1], [30.6, 42.8, 1], [82.8, 114.9, 3], [95.9, 118.6, 3], [127.5, 60.6, 1], [138.4, 61.9, 1]], "BEB_cross_section_Å²": {"12 eV": 0.126, "15 eV": 1.78, "20 eV": 5.11, "30 eV": 9.15, "50 eV": 12.3, "70 eV": 12.8, "100 eV": 12.2, "200 eV": 9.61, "500 eV": 5.67, "1000 eV": 3.46}, "its_peak": {"eV": 69, "Å²": 12.8}, "BEB_rate_coefficient_for_Maxwellian_electrons_m³_per_s": {"kT = 2 eV": {"value": 2.3e-16, "with_the_methods'_highest_and_lowest_ionisation_energies": [2.3e-16, 2.4e-16]}, "kT = 3 eV": {"value": 2.3e-15, "with_the_methods'_highest_and_lowest_ionisation_energies": [2.3e-15, 2.4e-15]}, "kT = 5 eV": {"value": 1.7e-14, "with_the_methods'_highest_and_lowest_ionisation_energies": [1.7e-14, 1.7e-14]}, "kT = 10 eV": {"value": 9.1e-14, "with_the_methods'_highest_and_lowest_ionisation_energies": [9.1e-14, 9.1e-14]}}, "on_G₀W₀'s_levels": {"G₀W₀_levels_[binding_eV,kinetic_eV,electrons,make-up]": [[10.6, 20.7, 1, "81% Br 4p"], [11.0, 41.6, 1, "88% Br 4p"], [11.0, 46.3, 1, "76% Br 4p"], [11.3, 36.6, 1, "84% Br 4p"], [11.4, 22.3, 1, "93% Br 4p"], [11.4, 28.9, 2, "78% Br 4p"], [11.6, 28.9, 1, "75% Br 4p, 22% Cl 3p"], [11.7, 23.0, 1, "84% Br 4p"], [12.2, 20.9, 1, "53% Cl 3p, 44% Br 4p"], [12.2, 34.7, 1, "88% Cl 3p"], [12.2, 88.3, 1, "44% Br 4p, 33% Co 3d"], [12.4, 24.9, 1, "75% Cl 3p, 23% Br 4p"], [12.7, 25.7, 1, "63% Br 4p, 32% Cl 3p"], [12.8, 21.2, 1, "52% Cl 3p, 46% Br 4p"], [12.8, 78.1, 1, "41% Br 4p, 39% Co 3d"], [13.0, 84.1, 1, "43% Cl 3p, 38% Co 3d"], [13.7, 58.6, 1, "34% Br 4p, 31% Cl 3p"], [13.9, 128.8, 1, "58% Co 3d, 21% Cl 3p"], [15.4, 186.4, 1, "82% Co 3d"], [16.0, 213.3, 3, "95% Co 3d"], [16.3, 197.2, 1, "87% Co 3d"], [24.1, 15.4, 2, "90% Br 4s"], [24.6, 16.1, 2, "90% Br 4s"], [25.2, 16.4, 2, "82% Cl 3s"], [71.2, 114.1, 3, "100% Co 3p", "DFT's"], [76.1, 116.3, 3, "100% Co 3p", "DFT's"], [109.5, 60.1, 1, "99% Co 3s", "DFT's"], [114.1, 60.8, 1, "99% Co 3s", "DFT's"]], "BEB_cross_section_Å²": {"12 eV": 0.353, "15 eV": 2.52, "20 eV": 5.95, "30 eV": 10.3, "50 eV": 13.7, "70 eV": 14.3, "100 eV": 13.9, "200 eV": 11.1, "500 eV": 6.68, "1000 eV": 4.1}, "its_peak": {"eV": 72, "Å²": 14.3}, "BEB_rate_coefficient_for_Maxwellian_electrons_m³_per_s": {"kT = 2 eV": 3.3e-16, "kT = 3 eV": 3e-15, "kT = 5 eV": 2e-14, "kT = 10 eV": 1e-13}, "agreement": "Its first level, at 10.57 eV, is within 1% of ωB97M-V's vertical ionisation energy without its spin–orbit shift. Its peak is 12% above that on Hartree–Fock's levels, and its rate at kT = 3 eV is 30% above theirs."}, "in_ωB97M-V": {"dipole_moment_D": 0.36, "mean_polarisability_Å³": 14.8}, "atoms_in_ωB97X-D3(BJ)_Å": "Co 0.000 0.000 0.000; Cl -0.616 -1.874 -0.671; Br -0.799 1.857 -0.921; Br 1.467 0.181 1.659", "run_times": ["ωB97X-D3(BJ) relaxations of a neutral species, with its vibrations, and its single points in four functionals and with spin–orbit coupling, and its ions at that structure, its Hartree–Fock orbitals and its dipole in small fields, in PySCF (4 atoms): 3,365 s on 4 vCPUs (AMD EPYC).", "ωB97X-D3(BJ) single points of a neutral and its cation, with the neutral's Hartree–Fock orbitals and G0W0 levels, in PySCF (4 atoms): 171 s on 4 vCPUs (AMD EPYC)."]}